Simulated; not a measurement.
{"formula": "NiGa", "space_group": "Pm-3m", "property": "optical response and colour of a metal", "method": {"name": "r²SCAN", "program": "dft", "known_error": "In our tests on 21 metals, its reflectance near 633 nm missed the measured one by 4 percentage points in the median, but by 19 to 28 in copper, TiN and AuAl₂, and in an earlier test by 38 in VN."}, "notes": ["The spectrum is that of independent particles, without local fields or spin–orbit coupling. The free electrons' damping isn't calculated, but taken as 0.1 eV. The transitions between bands are smeared by 0.1 eV, and their lifetimes, which would smooth peaks and dips, are left out.", "A reflectance is a flat surface's at normal incidence, and the colour is that of its mirror reflection in daylight. They and ε are means over polarisations. The film is free-standing and has that mean ε, and the sunlight is AM1.5G. The sphere is far smaller than the wavelength, and a value for a range is a mean over photon energy. The dip is the lowest clear local minimum from 390 to 750 nm, and its place is only rough.", "The lowest plasmon is taken as the first energy at which ε₁ rises through zero with an ε₂ under 2, or under 5 if that zero is sharp. The strongest peak of energy loss can lie far higher. Over 8 eV ε₁ often grazes zero, so the plasmon can be many eV wide, and another zero could have counted. Its energy hasn't been tested against measurement.", "The remaining notes are on the crystal's structure and ground state.", "A real form can lie above another if it is made at high pressure or temperature. DFT can also misrank two forms, as r²SCAN puts rutile above anatase, and hcp Co above bcc."], "values": {"unscreened_plasma_energy_of_free_electrons_eV": 7.4, "lowest_plasmon_eV": 17.96, "interband_onset_eV": null, "reflectance_percent": {"450 nm": 46, "550 nm": 44, "633 nm": 38, "650 nm": 38}, "permittivity_at_633_nm": {"ε1": 1.9, "ε2": 9.4}, "dip_in_reflectance": {"wavelength_nm": 630, "reflectance_percent": 38}, "interband_ε2": {"0.5 eV": 0.83, "0.75 eV": 0.54, "1 eV": 1.1, "1.25 eV": 3.1, "1.5 eV": 4.3, "2 eV": 9.1, "3 eV": 7.1, "5 eV": 7.1}, "colour_CIELAB": {"L*": 72, "a*": -7, "b*": -2, "C*": 7}, "sunlight_absorbed_by_an_opaque_piece_percent": 39, "daylight_through_a_10_nm_film_percent": 34, "absorption_of_a_small_sphere_in_water_um2_per_um3": {"400 to 700 nm": 22, "700 to 1350 nm": 10}, "mean_interband_ε2_from_800_to_2500_nm": 1.9}, "structure": {"cell": {"a": 2.878}, "sites": [["Ni", "1a", 0, 0, 0], ["Ga", "1b", 0.5, 0.5, 0.5]], "relaxed_in": "r²SCAN", "starting_structure": "a measured one from the Crystallography Open Database"}, "ground_state": {"method": "r²SCAN", "program": "dft", "energy_above_hull_meV_per_atom": 40, "magnetic_order": "none"}, "notes_on_the_results": {"notes": ["The mean ε₁ first rises through zero at 1.81 eV, but with an ε₂ of 8.5 that is too damped to count as a plasmon. The lowest zero that is sharp, or has little loss, is the plasmon at 17.96 eV.", "Up to 8 eV, the mean ε₂ of the transitions between bands has local peaks of 14 at 2.4 eV, 18 at 4.4 eV and 19 at 5.6 eV. It is already over 1 at 0.3 eV, the lowest energy that is looked at, so no onset is given. But it falls under 1 higher up. Counting only energies below 5 eV, it stays there longest from 0.46 eV, and that stretch ends at 0.99 eV. A clear window, in which it stays under 1 just above the plasmon, is looked for only where the plasmon lies under 5 eV.", "Between 0.5 and 5 eV, a small sphere of it in water absorbs with its most prominent peak at 4.84 eV, where its cross-section for each volume is 50 μm² per μm³ and ε is 0.47 + 8.6i. The sphere's plasmon needs ε₁ near −3.5 and a small ε₂.", "The remaining notes are on the crystal's structure and ground state.", "The crystal lies 40 meV per atom above another structure of this formula, one built by analogy with a form of NiIn, in space group P6/mmm."]}, "run_times": {"this_property": ["r²SCAN single point with independent-particle optics (2 atoms, 2,916 k-points, 14 empty bands): 9 s on 4 vCPUs (AMD EPYC)."]}}